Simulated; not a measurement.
{"formula": "GdFe6Ga6", "space_group": "Immm", "property": "Mössbauer parameters", "of": {"nucleus": "155Gd"}, "method": {"name": "r²SCAN", "program": "dft", "known_error": "In our tests its isomer shifts missed 17 measured ones by 0.02 mm/s on average, of a range of 0.7."}, "notes": ["The parameters are for atoms at rest. Velocities are for the γ ray of 86.5 keV. The coupling is eQVzz, for the ground level's tabulated quadrupole moment Q of +1270 mb (Stone, IAEA, INDC(NDS)-0833, 2021).", "The isomer shift is against a source in SmPd₃, from the density at the nucleus by a straight line that is fitted to the measured shifts of 17 sites. Thirteen of those sites are in closely related silicides, and none is in an oxide. In our tests on three metals, Vzz was 0.4 to 1.6 times the measured one.", "Spin–orbit coupling is left out, which can move the gradients at and beside Gd. In our tests it moved some heavy elements' by next to nothing, and Bi's in Bi₂Se₃ by over half.", "The gradients are those of the magnetic state, whose order, uneven filling of the orbitals or slight distortion can give a site a gradient or an asymmetry that the structure's symmetry forbids.", "The remaining notes are on the crystal's structure and ground state.", "r²SCAN can give a metal moments that are too large, or that the real one lacks, and can choose the wrong order."], "structure": {"cell": {"a": 5.014, "b": 8.578, "c": 8.64}, "sites": [["Gd", "2a", 0, 0, 0], ["Fe", "4h", 0, 0.2583, 0.5], ["Fe", "8k", 0.25, 0.25, 0.25], ["Ga", "4g", 0, 0.3353, 0], ["Ga", "4i", 0, 0, 0.3466], ["Ga", "4j", 0.5, 0, 0.1901]], "relaxed_in": "r²SCAN", "starting_structure": "a calculated one from the Open Quantum Materials Database"}, "values": {"sites": {"Gd": {"isomer_shift_mm_per_s": 0.45, "quadrupole_coupling_mm_per_s": -3.3, "Vzz_1e21_V_per_m2": -7.51, "asymmetry": 0.08, "Vzz_axis": "along b (towards a neighbouring Ga)"}}}, "ground_state": {"method": "r²SCAN", "program": "dft", "energy_above_hull_meV_per_atom": 0, "magnetic_order": "ferrimagnetic"}, "notes_on_the_results": {"notes": ["No hyperfine field is given, since in our tests at Eu and Gd its contact part was 3 to 8 times the whole measured field."]}, "run_times": {"this_property": ["r²SCAN single point with electric field gradients, 2 runs (13 atoms, spin-polarised): 41 s (500 k-points) and 1.8 min (1,215 k-points) on 16 vCPUs (AMD EPYC)."]}}